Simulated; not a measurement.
{"series": "Ions by the loss of Cl from MoClX, in the gas", "what_changes": "the ligand X", "about": "These values are gathered from the members' own records, and the series may have further members that aren't given here. A pair of members is compared in the methods that have both. The methods disagree on it if two put it in opposite orders, each by more than any stated margin, and it's otherwise too close to tell if one is within that margin. Signs are counted likewise. A percentage is null where the mean size is within the margin. Agreement between methods doesn't show that they're right.", "quantities": [{"quantity": "the threshold at 0 K of dissociative attachment, with the electron on what is lost, in eV", "methods_and_checks": ["A threshold is the least energy that an electron has to bring for the parts at rest, with no barrier or resonance calculated, and a negative one means that the step gives out energy. Single points in PySCF, in a triple-zeta basis with diffuse functions (quadruple zeta for CCSD(T)), on ωB97X-D3(BJ) structures, with a shared spin–orbit shift and, unless the value is vertical, zero-point energy. A member may never have been made. Each ion has the lowest form that any start reached. Other isomers weren't searched for, and may lie lower. Thresholds of attachment aren't checked against measurements."], "members": [{"member": "e⁻ + MoCpCl → MoCp + Cl⁻ (X = Cp)", "ωB97M-V": 1.72, "PBE0-D3(BJ)": 1.76, "r²SCAN-D4": 1.7, "B2GP-PLYP-D3(BJ)": 1.98, "CCSD(T)": 1.88}, {"member": "e⁻ + MoHCl → MoH + Cl⁻ (X = H)", "ωB97M-V": 0.37, "PBE0-D3(BJ)": 0.33, "r²SCAN-D4": 0.34, "B2GP-PLYP-D3(BJ)": 0.41, "CCSD(T)": 0.33}, {"member": "e⁻ + MoMeCl → MoMe + Cl⁻ (X = Me)", "ωB97M-V": 0.51, "PBE0-D3(BJ)": 0.48, "r²SCAN-D4": 0.48, "B2GP-PLYP-D3(BJ)": 0.55, "CCSD(T)": 0.48}, {"member": "e⁻ + MoEtCl → MoEt + Cl⁻ (X = Et)", "note": "MoEtCl has 1 further Mo–H contact at a bonding distance (2.01 Å).", "ωB97M-V": 0.9, "PBE0-D3(BJ)": 0.86, "r²SCAN-D4": 0.83, "B2GP-PLYP-D3(BJ)": 0.94, "CCSD(T)": 0.9}, {"member": "e⁻ + MoFCl → MoF + Cl⁻ (X = F)", "ωB97M-V": 0.51, "PBE0-D3(BJ)": 0.52, "r²SCAN-D4": 0.5, "B2GP-PLYP-D3(BJ)": 0.6, "CCSD(T)": 0.53}, {"member": "e⁻ + MoCl2 → MoCl + Cl⁻ (X = Cl)", "ωB97M-V": 0.35, "PBE0-D3(BJ)": 0.38, "r²SCAN-D4": 0.39, "B2GP-PLYP-D3(BJ)": 0.44, "CCSD(T)": 0.39}, {"member": "e⁻ + MoClBr → MoBr + Cl⁻ (X = Br)", "ωB97M-V": 0.31, "PBE0-D3(BJ)": 0.34, "r²SCAN-D4": 0.37, "B2GP-PLYP-D3(BJ)": 0.41, "CCSD(T)": 0.36}, {"member": "e⁻ + MoClI → MoI + Cl⁻ (X = I)", "ωB97M-V": 0.25, "PBE0-D3(BJ)": 0.29, "r²SCAN-D4": 0.33, "B2GP-PLYP-D3(BJ)": 0.35, "CCSD(T)": 0.3}, {"member": "e⁻ + MoCl(NH2) → Mo(NH2) + Cl⁻ (X = NH2, amido)", "note": "Mo(NH2) keeps 1 imaginary mode, of up to 197i cm⁻¹, which pushing the atoms that way didn't remove.", "ωB97M-V": 0.87, "PBE0-D3(BJ)": 0.9, "r²SCAN-D4": 0.89, "B2GP-PLYP-D3(BJ)": 0.99, "CCSD(T)": 0.95}, {"member": "e⁻ + MoCl(NMe2) → Mo(NMe2) + Cl⁻ (X = NMe2, dimethylamido)", "ωB97M-V": 1.0, "PBE0-D3(BJ)": 1.04, "r²SCAN-D4": 1.04, "B2GP-PLYP-D3(BJ)": 1.15, "CCSD(T)": 1.12}, {"member": "e⁻ + MoCl(OH) → Mo(OH) + Cl⁻ (X = OH, hydroxo)", "ωB97M-V": 0.68, "PBE0-D3(BJ)": 0.68, "r²SCAN-D4": 0.66, "B2GP-PLYP-D3(BJ)": 0.77, "CCSD(T)": 0.71}, {"member": "e⁻ + MoCl(OMe) → Mo(OMe) + Cl⁻ (X = OMe, methoxo)", "ωB97M-V": 0.75, "PBE0-D3(BJ)": 0.76, "r²SCAN-D4": 0.74, "B2GP-PLYP-D3(BJ)": 0.86, "CCSD(T)": 0.8}, {"member": "e⁻ + MoCl(OEt) → Mo(OEt) + Cl⁻ (X = OEt, ethoxo)", "ωB97M-V": 0.78, "PBE0-D3(BJ)": 0.78, "r²SCAN-D4": 0.75, "B2GP-PLYP-D3(BJ)": 0.88, "CCSD(T)": 0.82}], "agreement": {"margin": 0.05, "all methods": {"on_each_member's_sign": {"agree": 13, "disagree": 0}, "on_each_pair's_order": {"agree": 70, "disagree": 0, "too_close_to_tell": 8}}, "PBE0-D3(BJ) against ωB97M-V": {"on_each_member's_sign": {"agree": 13, "disagree": 0}, "on_each_pair's_order": {"agree": 70, "disagree": 0, "too_close_to_tell": 8}, "mean_difference": 0.00923, "mean_absolute_difference_as_percent_of_the_mean_size": 3.8, "mean_absolute_difference_in_changes_between_members_as_percent_of_their_mean_size": 7.9}, "r²SCAN-D4 against ωB97M-V": {"on_each_member's_sign": {"agree": 13, "disagree": 0}, "on_each_pair's_order": {"agree": 70, "disagree": 0, "too_close_to_tell": 8}, "mean_difference": 0.00154, "mean_absolute_difference_as_percent_of_the_mean_size": 5.1, "mean_absolute_difference_in_changes_between_members_as_percent_of_their_mean_size": 11.5}, "B2GP-PLYP-D3(BJ) against ωB97M-V": {"on_each_member's_sign": {"agree": 13, "disagree": 0}, "on_each_pair's_order": {"agree": 72, "disagree": 0, "too_close_to_tell": 6}, "mean_difference": 0.102, "mean_absolute_difference_as_percent_of_the_mean_size": 14.8, "mean_absolute_difference_in_changes_between_members_as_percent_of_their_mean_size": 13.6}, "CCSD(T) against ωB97M-V": {"on_each_member's_sign": {"agree": 13, "disagree": 0}, "on_each_pair's_order": {"agree": 71, "disagree": 0, "too_close_to_tell": 7}, "mean_difference": 0.0438, "mean_absolute_difference_as_percent_of_the_mean_size": 7.9, "mean_absolute_difference_in_changes_between_members_as_percent_of_their_mean_size": 14.4}}}, {"quantity": "the threshold at 0 K of dissociative ionisation, in eV", "methods_and_checks": ["A threshold is the least energy that an electron has to bring for the parts at rest, with no barrier or resonance calculated, and a negative one means that the step gives out energy. Single points in PySCF, in a triple-zeta basis with diffuse functions (quadruple zeta for CCSD(T)), on ωB97X-D3(BJ) structures, with a shared spin–orbit shift and, unless the value is vertical, zero-point energy. A member may never have been made. Each ion has the lowest form that any start reached. Other isomers weren't searched for, and may lie lower. The check that follows covers only the members that are marked as within it. On 16 measured thresholds of dissociative ionisation (of halomethanes, three hydrides and three carbonyls), ωB97M-V is off by a mean of 0.25 eV (2.1%), which passes the limit of 3% that was set beforehand, as do its trends."], "members": [{"member": "e⁻ + MoCpCl → MoCp⁺ + Cl + 2 e⁻ (X = Cp)", "ωB97M-V": 11.06, "PBE0-D3(BJ)": 11.07, "r²SCAN-D4": 11.2, "B2GP-PLYP-D3(BJ)": 11.12, "CCSD(T)": 11.17}, {"member": "e⁻ + MoHCl → MoH⁺ + Cl + 2 e⁻ (X = H)", "ωB97M-V": 11.44, "PBE0-D3(BJ)": 11.56, "r²SCAN-D4": 11.82, "B2GP-PLYP-D3(BJ)": 11.48, "CCSD(T)": 11.5}, {"member": "e⁻ + MoMeCl → MoMe⁺ + Cl + 2 e⁻ (X = Me)", "ωB97M-V": 11.26, "PBE0-D3(BJ)": 11.35, "r²SCAN-D4": 11.6, "B2GP-PLYP-D3(BJ)": 11.31, "CCSD(T)": 11.36}, {"member": "e⁻ + MoEtCl → MoEt⁺ (rearranged) + Cl + 2 e⁻ (X = Et)", "note": "MoEtCl has 1 further Mo–H contact at a bonding distance (2.01 Å). MoEt⁺ has 1 new Mo–C contact at a bonding distance (2.40 Å) and 1 new Mo–H contact at a bonding distance (1.95 Å). So this value isn't comparable with an intact ion's.", "ωB97M-V": 10.99, "PBE0-D3(BJ)": 11.03, "r²SCAN-D4": 11.17, "B2GP-PLYP-D3(BJ)": 11.04, "CCSD(T)": 11.08}, {"member": "e⁻ + MoFCl → MoF⁺ + Cl + 2 e⁻ (X = F)", "ωB97M-V": 11.96, "PBE0-D3(BJ)": 12.08, "r²SCAN-D4": 12.33, "B2GP-PLYP-D3(BJ)": 12.01, "CCSD(T)": 12.06}, {"member": "e⁻ + MoCl2 → MoCl⁺ + Cl + 2 e⁻ (X = Cl)", "ωB97M-V": 11.93, "PBE0-D3(BJ)": 12.03, "r²SCAN-D4": 12.27, "B2GP-PLYP-D3(BJ)": 11.99, "CCSD(T)": 12.06}, {"member": "e⁻ + MoClBr → MoBr⁺ + Cl + 2 e⁻ (X = Br)", "ωB97M-V": 11.85, "PBE0-D3(BJ)": 11.95, "r²SCAN-D4": 12.18, "B2GP-PLYP-D3(BJ)": 11.9, "CCSD(T)": 11.98}, {"member": "e⁻ + MoClI → MoI⁺ + Cl + 2 e⁻ (X = I)", "ωB97M-V": 11.69, "PBE0-D3(BJ)": 11.64, "r²SCAN-D4": 11.74, "B2GP-PLYP-D3(BJ)": 11.61, "CCSD(T)": 11.6}, {"member": "e⁻ + MoCl(NH2) → Mo(NH2)⁺ + Cl + 2 e⁻ (X = NH2, amido)", "ωB97M-V": 11.2, "PBE0-D3(BJ)": 11.19, "r²SCAN-D4": 11.24, "B2GP-PLYP-D3(BJ)": 11.22, "CCSD(T)": 11.18}, {"member": "e⁻ + MoCl(NMe2) → Mo(NMe2)⁺ + Cl + 2 e⁻ (X = NMe2, dimethylamido)", "ωB97M-V": 10.73, "PBE0-D3(BJ)": 10.65, "r²SCAN-D4": 10.67, "B2GP-PLYP-D3(BJ)": 10.8, "CCSD(T)": 10.71}, {"member": "e⁻ + MoCl(OH) → Mo(OH)⁺ + Cl + 2 e⁻ (X = OH, hydroxo)", "ωB97M-V": 11.66, "PBE0-D3(BJ)": 11.78, "r²SCAN-D4": 11.99, "B2GP-PLYP-D3(BJ)": 11.74, "CCSD(T)": 11.81}, {"member": "e⁻ + MoCl(OMe) → Mo(OMe)⁺ + Cl + 2 e⁻ (X = OMe, methoxo)", "ωB97M-V": 11.45, "PBE0-D3(BJ)": 11.45, "r²SCAN-D4": 11.49, "B2GP-PLYP-D3(BJ)": 11.4, "CCSD(T)": 11.42}, {"member": "e⁻ + MoCl(OEt) → Mo(OEt)⁺ + Cl + 2 e⁻ (X = OEt, ethoxo)", "ωB97M-V": 11.37, "PBE0-D3(BJ)": 11.35, "r²SCAN-D4": 11.37, "B2GP-PLYP-D3(BJ)": 11.3, "CCSD(T)": 11.33}], "agreement": {"margin": 0.05, "all methods": {"on_each_member's_sign": {"agree": 13, "disagree": 0}, "on_each_pair's_order": {"agree": 70, "disagree": 3, "too_close_to_tell": 5}}, "PBE0-D3(BJ) against ωB97M-V": {"on_each_member's_sign": {"agree": 13, "disagree": 0}, "on_each_pair's_order": {"agree": 73, "disagree": 0, "too_close_to_tell": 5}, "mean_difference": 0.0415, "mean_absolute_difference_as_percent_of_the_mean_size": 0.6, "mean_absolute_difference_in_changes_between_members_as_percent_of_their_mean_size": 18.3}, "r²SCAN-D4 against ωB97M-V": {"on_each_member's_sign": {"agree": 13, "disagree": 0}, "on_each_pair's_order": {"agree": 70, "disagree": 3, "too_close_to_tell": 5}, "mean_difference": 0.191, "mean_absolute_difference_as_percent_of_the_mean_size": 1.7, "mean_absolute_difference_in_changes_between_members_as_percent_of_their_mean_size": 41.7}, "B2GP-PLYP-D3(BJ) against ωB97M-V": {"on_each_member's_sign": {"agree": 13, "disagree": 0}, "on_each_pair's_order": {"agree": 74, "disagree": 0, "too_close_to_tell": 4}, "mean_difference": 0.0254, "mean_absolute_difference_as_percent_of_the_mean_size": 0.5, "mean_absolute_difference_in_changes_between_members_as_percent_of_their_mean_size": 12.7}, "CCSD(T) against ωB97M-V": {"on_each_member's_sign": {"agree": 13, "disagree": 0}, "on_each_pair's_order": {"agree": 73, "disagree": 0, "too_close_to_tell": 5}, "mean_difference": 0.0515, "mean_absolute_difference_as_percent_of_the_mean_size": 0.7, "mean_absolute_difference_in_changes_between_members_as_percent_of_their_mean_size": 20.5}}}, {"quantity": "the threshold at 0 K of dissociative attachment, with the electron on what remains, in eV", "methods_and_checks": ["A threshold is the least energy that an electron has to bring for the parts at rest, with no barrier or resonance calculated, and a negative one means that the step gives out energy. Single points in PySCF, in a triple-zeta basis with diffuse functions (quadruple zeta for CCSD(T)), on ωB97X-D3(BJ) structures, with a shared spin–orbit shift and, unless the value is vertical, zero-point energy. A member may never have been made. Each ion has the lowest form that any start reached. Other isomers weren't searched for, and may lie lower. Thresholds of attachment aren't checked against measurements."], "members": [{"member": "e⁻ + MoCpCl → MoCp⁻ + Cl (X = Cp)", "ωB97M-V": 4.36, "PBE0-D3(BJ)": 4.31, "r²SCAN-D4": 4.21, "B2GP-PLYP-D3(BJ)": 4.54, "CCSD(T)": 4.28}, {"member": "e⁻ + MoHCl → MoH⁻ + Cl (X = H)", "note": "The methods disagree on the spin of MoH⁻: the septet is lower in PBE0-D3(BJ) and r²SCAN-D4, by up to 0.05 eV. The relaxed MoH⁻ is taken as the quintet in every method. In the reference determinant of CCSD(T), MoH⁻ is a mixture of spins (⟨S²⟩ is 6.57, against 6.00 for a pure quintet), which makes CCSD(T) and B2GP-PLYP-D3(BJ) less sure.", "ωB97M-V": 3.43, "PBE0-D3(BJ)": 3.5, "r²SCAN-D4": 3.55, "B2GP-PLYP-D3(BJ)": 3.51, "CCSD(T)": 3.28}, {"member": "e⁻ + MoMeCl → MoMe⁻ + Cl (X = Me)", "note": "In the reference determinant of B2GP-PLYP-D3(BJ), MoMe⁻ is a mixture of spins (⟨S²⟩ is 6.60, against 6.00 for a pure quintet), which makes B2GP-PLYP-D3(BJ) less sure.", "ωB97M-V": 3.52, "PBE0-D3(BJ)": 3.64, "r²SCAN-D4": 3.69, "B2GP-PLYP-D3(BJ)": 3.61, "CCSD(T)": 3.37}, {"member": "e⁻ + MoEtCl → MoEt⁻ + Cl (X = Et)", "note": "MoEtCl has 1 further Mo–H contact at a bonding distance (2.01 Å). In the reference determinant of B2GP-PLYP-D3(BJ), MoEt⁻ is a mixture of spins (⟨S²⟩ is 6.59, against 6.00 for a pure quintet), which makes B2GP-PLYP-D3(BJ) less sure.", "ωB97M-V": 3.91, "PBE0-D3(BJ)": 4.05, "r²SCAN-D4": 4.07, "B2GP-PLYP-D3(BJ)": 4.01, "CCSD(T)": 3.8}, {"member": "e⁻ + MoFCl → MoF⁻ + Cl (X = F)", "note": "The methods disagree on the spin of MoF⁻: the septet is lower in r²SCAN-D4, by up to 0.07 eV. The relaxed MoF⁻ is taken as the quintet in every method.", "ωB97M-V": 3.22, "PBE0-D3(BJ)": 3.39, "r²SCAN-D4": 3.46, "B2GP-PLYP-D3(BJ)": 3.31, "CCSD(T)": 3.11}, {"member": "e⁻ + MoCl2 → MoCl⁻ + Cl (X = Cl)", "note": "The quintet of MoCl⁻ lies too close to its septet to be sure of its spin.", "ωB97M-V": 2.82, "PBE0-D3(BJ)": 2.76, "r²SCAN-D4": 2.79, "B2GP-PLYP-D3(BJ)": 2.88, "CCSD(T)": 2.69}, {"member": "e⁻ + MoClBr → MoBr⁻ + Cl (X = Br)", "ωB97M-V": 2.66, "PBE0-D3(BJ)": 2.6, "r²SCAN-D4": 2.64, "B2GP-PLYP-D3(BJ)": 2.72, "CCSD(T)": 2.52}, {"member": "e⁻ + MoClI → MoI⁻ + Cl (X = I)", "ωB97M-V": 2.46, "PBE0-D3(BJ)": 2.41, "r²SCAN-D4": 2.45, "B2GP-PLYP-D3(BJ)": 2.53, "CCSD(T)": 2.34}, {"member": "e⁻ + MoCl(NH2) → Mo(NH2)⁻ + Cl (X = NH2, amido)", "ωB97M-V": 3.84, "PBE0-D3(BJ)": 4.02, "r²SCAN-D4": 4.06, "B2GP-PLYP-D3(BJ)": 3.98, "CCSD(T)": 3.78}, {"member": "e⁻ + MoCl(NMe2) → Mo(NMe2)⁻ + Cl (X = NMe2, dimethylamido)", "note": "In the reference determinant of B2GP-PLYP-D3(BJ), Mo(NMe2)⁻ is a mixture of spins (⟨S²⟩ is 6.49, against 6.00 for a pure quintet), which makes B2GP-PLYP-D3(BJ) less sure.", "ωB97M-V": 3.93, "PBE0-D3(BJ)": 4.15, "r²SCAN-D4": 4.21, "B2GP-PLYP-D3(BJ)": 4.15, "CCSD(T)": 3.94}, {"member": "e⁻ + MoCl(OH) → Mo(OH)⁻ + Cl (X = OH, hydroxo)", "ωB97M-V": 3.53, "PBE0-D3(BJ)": 3.7, "r²SCAN-D4": 3.75, "B2GP-PLYP-D3(BJ)": 3.64, "CCSD(T)": 3.43}, {"member": "e⁻ + MoCl(OMe) → Mo(OMe)⁻ + Cl (X = OMe, methoxo)", "ωB97M-V": 3.6, "PBE0-D3(BJ)": 3.78, "r²SCAN-D4": 3.83, "B2GP-PLYP-D3(BJ)": 3.75, "CCSD(T)": 3.52}, {"member": "e⁻ + MoCl(OEt) → Mo(OEt)⁻ + Cl (X = OEt, ethoxo)", "ωB97M-V": 3.61, "PBE0-D3(BJ)": 3.8, "r²SCAN-D4": 3.84, "B2GP-PLYP-D3(BJ)": 3.76, "CCSD(T)": 3.53}], "agreement": {"margin": 0.05, "all methods": {"on_each_member's_sign": {"agree": 13, "disagree": 0}, "on_each_pair's_order": {"agree": 73, "disagree": 0, "too_close_to_tell": 5}}, "PBE0-D3(BJ) against ωB97M-V": {"on_each_member's_sign": {"agree": 13, "disagree": 0}, "on_each_pair's_order": {"agree": 74, "disagree": 0, "too_close_to_tell": 4}, "mean_difference": 0.0938, "mean_absolute_difference_as_percent_of_the_mean_size": 3.7, "mean_absolute_difference_in_changes_between_members_as_percent_of_their_mean_size": 19.6}, "r²SCAN-D4 against ωB97M-V": {"on_each_member's_sign": {"agree": 13, "disagree": 0}, "on_each_pair's_order": {"agree": 73, "disagree": 0, "too_close_to_tell": 5}, "mean_difference": 0.128, "mean_absolute_difference_as_percent_of_the_mean_size": 4.6, "mean_absolute_difference_in_changes_between_members_as_percent_of_their_mean_size": 24.2}, "B2GP-PLYP-D3(BJ) against ωB97M-V": {"on_each_member's_sign": {"agree": 13, "disagree": 0}, "on_each_pair's_order": {"agree": 74, "disagree": 0, "too_close_to_tell": 4}, "mean_difference": 0.115, "mean_absolute_difference_as_percent_of_the_mean_size": 3.3, "mean_absolute_difference_in_changes_between_members_as_percent_of_their_mean_size": 9.1}, "CCSD(T) against ωB97M-V": {"on_each_member's_sign": {"agree": 13, "disagree": 0}, "on_each_pair's_order": {"agree": 74, "disagree": 0, "too_close_to_tell": 4}, "mean_difference": -0.1, "mean_absolute_difference_as_percent_of_the_mean_size": 2.9, "mean_absolute_difference_in_changes_between_members_as_percent_of_their_mean_size": 7.7}}}]}